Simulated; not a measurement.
{"formula": "C12H40As2Mn3N8S8", "space_group": "P-1", "property": "magnetic ordering temperature, exchange couplings and magnons", "method": {"name": "r²SCAN+rVV10 fit to collinear orders' energies, with a classical Monte Carlo", "program": "The DFT code and UppASD 6.0.2", "known_error": "On insulators in our tests, it came within a quarter of the measured ordering temperature for 8 of 17, and was mostly too high."}, "notes": ["The couplings are from the energies of collinear orders, with the relaxed crystal held. 16 runs were made, in cells of up to 146 atoms. The k-meshes have 8 to 18 points.", "The Curie–Weiss temperature is much rougher than an ordering temperature, and can have the wrong sign where couplings compete.", "A coupling's neighbours are the number of such pairs that an atom of its first site has, on average.", "With the same couplings, quantum spins S would have mean-field and Curie–Weiss temperatures (S + 1)/S times as large as these classical ones.", "For Cr, Mn, Fe and Ni, r²SCAN's couplings are about 1.2 to 2.2 times too strong (judging by Alaei et al., arXiv:2504.15764). Classical spins order too low, which partly hides that in the temperature.", "An element's sites are numbered as they come in the structure.", "The remaining notes are on the crystal's structure and ground state.", "Without a U, the gap in r²SCAN+rVV10 of a compound with moments on an open d shell can be several times too narrow.", "r²SCAN+rVV10 can choose the wrong magnetic order, or give one to a crystal that really has none."], "caution": "Some of these results are doubtful; see the notes after them.", "structure": {"cell": {"a": 6.904, "b": 10.341, "c": 10.661, "alpha": 87.32, "beta": 87.09, "gamma": 87.47}, "sites": [["N", "2i", 0.1621, 0.1825, 0.9442], ["N", "2i", 0.2189, 0.7967, 0.4409], ["N", "2i", 0.2399, 0.8563, 0.0196], ["N", "2i", 0.3018, 0.7066, 0.6821], ["H", "2i", 0.0122, 0.7378, 0.1976], ["H", "2i", 0.029, 0.6609, 0.5192], ["H", "2i", 0.0734, 0.3798, 0.8994], ["H", "2i", 0.1022, 0.8412, 0.3993], ["H", "2i", 0.1161, 0.4816, 0.6789], ["H", "2i", 0.125, 0.7125, 0.9211], ["H", "2i", 0.1718, 0.6987, 0.7315], ["H", "2i", 0.2233, 0.2162, 0.0214], ["H", "2i", 0.1919, 0.5964, 0.4022], ["H", "2i", 0.2709, 0.1679, 0.8778], ["H", "2i", 0.2636, 0.5238, 0.0449], ["H", "2i", 0.2626, 0.408, 0.559], ["H", "2i", 0.305, 0.8693, 0.1019], ["H", "2i", 0.3321, 0.8018, 0.3761], ["H", "2i", 0.3442, 0.871, 0.9493], ["H", "2i", 0.3641, 0.4406, 0.7028], ["H", "2i", 0.3551, 0.6284, 0.1516], ["H", "2i", 0.4111, 0.6861, 0.7421], ["H", "2i", 0.4638, 0.6109, 0.5446], ["H", "2i", 0.4495, 0.6296, -0.0065], ["Mn", "1a", 0, 0, 0], ["Mn", "2i", 0.3081, 0.9098, 0.6014], ["C", "2i", 0.0188, 0.2819, 0.8993], ["C", "2i", 0.1666, 0.7249, 0.0174], ["C", "2i", 0.179, 0.6616, 0.4807], ["C", "2i", 0.2616, 0.4772, 0.6333], ["C", "2i", 0.3137, 0.6118, 0.5828], ["C", "2i", 0.3174, 0.6206, 0.0537], ["As", "2i", 0.247, 0.1304, 0.296], ["S", "2i", 0.0121, 0.9697, 0.7476], ["S", "2i", 0.2346, 0.325, 0.2195], ["S", "2i", 0.2984, 0.133, 0.4964], ["S", "2i", 0.4948, 0.0135, 0.2219]], "relaxed_in": "r²SCAN+rVV10", "starting_structure": "a measured one from the Crystallography Open Database"}, "values": {"neel_temperature_K": 18, "mean_field_temperature_K": 63, "curie_weiss_temperature_K": -72, "model_keeps_the_order": true, "magnon_bandwidth_meV": 7.0, "fastest_magnon_speed_km_per_s": 4.3, "mean_spins_with_what_they_induce_μB": {"Mn1": 5.0, "Mn2": 5.0}, "chief_couplings": [{"pair": "Mn2–Mn2", "distance_Å": 3.83, "neighbours": 1, "spins": "opposed", "J_meV": -5.3}, {"pair": "Mn2–Mn2", "distance_Å": 5.11, "neighbours": 1, "spins": "parallel", "J_meV": -0.5}, {"pair": "Mn2–Mn2", "distance_Å": 6.9, "neighbours": 2, "spins": "opposed", "J_meV": -2.0}, {"pair": "Mn1–Mn2", "distance_Å": 4.77, "neighbours": 2, "spins": "opposed", "J_meV": -8.1}, {"pair": "Mn1–Mn2", "distance_Å": 6.68, "neighbours": 2, "spins": "parallel", "J_meV": -0.6}, {"pair": "Mn1–Mn2", "distance_Å": 6.87, "neighbours": 2, "spins": "opposed", "J_meV": -0.36}]}, "ground_state": {"method": "r²SCAN+rVV10", "program": "dft", "energy_above_hull_meV_per_atom": 67, "magnetic_order": "antiferromagnetic"}, "notes_on_the_results": {"notes": ["They are fitted to E = −Σ J e·e over pairs of unit vectors, so a positive J favours parallel spins. There are 8 couplings, out to 9.1 Å, which take in those of longer bonds. Of the couplings, 2 are too small to tell from none, and taken as none. The fit misses the energies by 0.17 meV per spin, where those energies span 18 meV per spin.", "All of one atom's couplings add up to: Mn1 +15.8, Mn2 +16.6 meV. In such a sum each counts as positive where it favours this order. In the model, parallel spins lie 17 meV per spin above this order, with the structure held.", "In the model this order is stable against every small turn, so no spiral, canting or other order lies lower.", "In one direction its order has next to no stiffness, since its layers or chains are hardly coupled or since couplings cancel, and a lone layer or chain of such spins never quite orders. So the Monte Carlo's figure is only an estimate: the temperature at which the order spreads across the finite sample that was simulated, or across one of its layers. Whether and where the real crystal orders would depend on its anisotropy and on quantum fluctuations, which are left out.", "The magnons are from linear spin-wave theory without anisotropy. The long waves' speed in the slowest direction couldn't be settled."]}, "run_times": {"this_property": ["r²SCAN+rVV10 single point, 16 runs (spin-polarised): from 20 s (73 atoms, 18 k-points) to 40 s (146 atoms, 8 k-points) on 16 vCPUs (AMD EPYC), summing to 8.3 min.", "UppASD, classical Heisenberg Monte Carlo temperature scan with the model's ground state and spin waves (6 spins and 20 couplings per cell, supercells of some thousands of spins): 49 s on 16 vCPUs (Intel Xeon).", "Together these used 2.4 vCPU-hours."]}}